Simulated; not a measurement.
{"formula": "KBe2NpBr8", "space_group": "R-3", "property": "effective masses", "method": {"name": "r²SCAN+rVV10 without spin–orbit coupling or phonons, as the bare bands' conductivity masses, averaged over each edge's carriers at 300 K", "program": "The DFT code and BoltzTraP2 26.3.1"}, "notes": ["A carrier's mass is the harmonic mean over directions.", "The distance to the next band is the least at one k-point, among the states within 0.1 eV of the edge.", "A density-of-states mass is that of one band with both spins which would hold as many carriers.", "The moments are held in their order, which a real crystal may have lost at 300 K. Another order, even of nearly the same energy, can halve or double a heavy mass.", "Values are capped at 50 mₑ. A heavier mass is only rough, and the interpolation's noise can make it far too light.", "In reality an actinide's 5f bands are much changed by spin–orbit coupling and by correlation, which are left out, so the figures for any edge that is made of them are only a rough guide.", "Coordinates of k are in the reciprocal axes of the conventional cell.", "The remaining notes are on the crystal's structure and ground state.", "A partly filled 5f shell has several states in r²SCAN, and a calculation can end in one that is up to 0.1 eV per atom above the lowest, with another gap and another ranking of the magnetic orders.", "The ground state's moments on neptunium are the spins alone, without the orbital moments that spin–orbit coupling brings. The real moments on neptunium, and their order, may be quite different, or they may vanish.", "r²SCAN puts the filled 5f levels of neptunium too high and the empty ones too low, so the real gap may be much wider than r²SCAN's, as it was by 1.5 to 2 eV in our tests of three dioxides.", "r²SCAN+rVV10 can choose the wrong magnetic order, or give one to a crystal that really has none."], "caution": "Some of these results are doubtful; see the notes after them.", "values": {"electron_mass_mₑ": "over 50", "electron_masses_by_direction_mₑ": {"in the ab plane": "over 50", "along c": "over 50"}, "electron_density_of_states_mass_mₑ": 20, "effective_density_of_conduction_states_at_300_K_per_cm3": 2.2e+21, "conduction_bottom_at": "zone-boundary point k = (0, 0.5, 1)", "distance_to_the_next_conduction_band_of_its_spin_eV": 0.1, "distance_to_the_conduction_bottom_of_the_other_spin_eV": 0.81, "hole_mass_mₑ": "over 50", "hole_masses_by_direction_mₑ": {"in the ab plane": "over 50", "along c": "over 50"}, "hole_density_of_states_mass_mₑ": 18, "effective_density_of_valence_states_at_300_K_per_cm3": 2e+21, "valence_top_at": "Γ", "distance_to_the_next_valence_band_of_its_spin_eV": 0.07, "distance_to_the_valence_top_of_the_other_spin_eV": 0.78}, "structure": {"cell": {"a": 6.525, "c": 28.621}, "sites": [["K", "3a", 0, 0, 0], ["Be", "6c", 0, 0, 0.2555], ["Np", "3b", 0, 0, 0.5], ["Br", "6c", 0, 0, 0.3284], ["Br", "18f", 0.0196, 0.328, 0.7724]], "relaxed_in": "r²SCAN+rVV10", "starting_structure": "a calculated one from the Alexandria database"}, "ground_state": {"method": "r²SCAN+rVV10", "program": "dft", "energy_above_hull_meV_per_atom": 63, "magnetic_order": "ferromagnetic", "kind_of_order_is_decided_in_this_method": false}, "notes_on_the_results": {"notes": ["The conduction band comes within 0.02 eV of its bottom at a point near k = (0.47, −0.06, 1.21) too.", "Electrons, whose edge lies at the zone-boundary point k = (0, 0.5, 1): 290 mₑ in the ab plane and 1000 along c, with a harmonic mean of 380. Their band comes within 0.02 eV of that edge at a point near k = (0.47, −0.06, 1.21), where the gap counts as direct. Their density-of-states mass, that of one band with both spins which would hold as many carriers as all their valleys do, is 19.9 mₑ. At the edge's own wavevector, the next band of its spin lies 0.11 eV higher. Among the states within 0.1 eV of the edge, that vertical distance falls to about 0.10 eV. The other spin's edge lies about 0.81 eV higher.", "The valence band comes within 0.02 eV of its top at a point near k = (0.47, −0.06, 1.21) too.", "Holes, whose edge lies at Γ: 180 mₑ in the ab plane and 120 along c, with a harmonic mean of 160. Their band comes within 0.02 eV of that edge at a point near k = (0.47, −0.06, 1.21), where the gap counts as direct. Their density-of-states mass, that of one band with both spins which would hold as many carriers as all their valleys do, is 18.4 mₑ. At the edge's own wavevector, the next band of its spin lies 0.12 eV lower. Among the states within 0.1 eV of the edge, that vertical distance falls to about 0.07 eV. The other spin's edge lies about 0.78 eV lower.", "HSE06 puts the conduction bottom at zone-boundary point k = (0.5, 0, 0.5), so the electrons' masses may differ from these.", "HSE06 puts the valence top at zone-boundary point k = (0.5, 0, 0.5), so the holes' masses may differ from these.", "The gap of these bands, 1.93 eV, is well under HSE06's, 3.78, so their edges may be other states than the real ones, or have other shapes.", "The remaining notes are on the crystal's structure and ground state.", "The magnetic order is undecided, since the lowest states are too close to rank with confidence."], "on_the_method": {"known_error": "We have no test on magnets or on bands as narrow as its electrons' and holes', whose masses depend strongly on the functional, and whose real carriers often hop as small polarons."}}, "run_times": {"this_property": ["r²SCAN+rVV10 single point with band energies, 5 runs (12 atoms, 200 k-points, spin-polarised): from 57 s (bands at 39 k-points) to 3.7 min (bands at 320 k-points) on 16 vCPUs, summing to 8.8 min.", "BoltzTraP2, band interpolation and Boltzmann transport (12 atoms, 7 bands, 38 irreducible k-points): 3 s on 4 vCPUs (AMD EPYC).", "Together these used 2.4 vCPU-hours."]}}